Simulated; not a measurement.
{"formula": "CaGd2S2F4", "space_group": "I4/mmm", "property": "magnetic ordering temperature, exchange couplings and magnons", "method": {"name": "r²SCAN fit to collinear orders' energies, with a classical Monte Carlo", "program": "The DFT code and UppASD 6.0.2", "known_error": "Our tests had too few crystals with such spins to give its error."}, "notes": ["These values belong to the calculated collinear order, which may well not be the real one, and another order would have others.", "The couplings are from the energies of collinear orders, with the relaxed crystal held. 18 runs were made, in cells of up to 27 atoms. The k-meshes have 80 to 243 points.", "The model leaves out anisotropy, which can hold a collinear order against a small gain.", "The Curie–Weiss temperature is much rougher than an ordering temperature, and can have the wrong sign where couplings compete.", "A coupling's neighbours are the number of such pairs that an atom of its first site has, on average.", "With the same couplings, quantum spins S would have mean-field and Curie–Weiss temperatures (S + 1)/S times as large as these classical ones.", "The model leaves out the spins' dipolar energy, which matters where they order at a few kelvin.", "The remaining notes are on the crystal's structure and ground state.", "The gap in r²SCAN is typically 20 to 30% too narrow, by our tests.", "r²SCAN can choose the wrong magnetic order, or give one to a crystal that really has none."], "caution": "Some of these results are doubtful; see the notes after them.", "values": {"neel_temperature_K": null, "mean_field_temperature_K": null, "curie_weiss_temperature_K": -0.97, "model_keeps_the_order": false, "magnon_bandwidth_meV": null, "mean_spins_with_what_they_induce_μB": {"Gd": 7.0}, "chief_couplings": [{"pair": "Gd–Gd", "distance_Å": 3.84, "neighbours": 4, "spins": "half opposed", "J_meV": -0.01}, {"pair": "Gd–Gd", "distance_Å": 4.6, "neighbours": 4, "spins": "half opposed", "J_meV": 0.31}, {"pair": "Gd–Gd", "distance_Å": 5.43, "neighbours": 4, "spins": "opposed", "J_meV": -0.37}, {"pair": "Gd–Gd", "distance_Å": 5.85, "neighbours": 1, "spins": "opposed", "J_meV": 0.0}, {"pair": "Gd–Gd", "distance_Å": 7.0, "neighbours": 4, "spins": "half opposed", "J_meV": 0.0}, {"pair": "Gd–Gd", "distance_Å": 7.12, "neighbours": 8, "spins": "half opposed", "J_meV": 0.0}, {"pair": "Gd–Gd", "distance_Å": 7.68, "neighbours": 4, "spins": "parallel", "J_meV": 0.01}]}, "structure": {"cell": {"a": 3.839, "c": 19.141}, "sites": [["Ca", "2a", 0, 0, 0], ["Gd", "4e", 0, 0, 0.3471], ["S", "4e", 0, 0, 0.1975], ["F", "8g", 0, 0.5, 0.0703]], "relaxed_in": "r²SCAN", "starting_structure": "a calculated one, made by putting other elements into a structure from the Materials Project or the Crystallography Open Database and relaxing it with the learned potential PET-OMat"}, "ground_state": {"method": "r²SCAN", "program": "dft", "energy_above_hull_meV_per_atom": 0, "magnetic_order": "antiferromagnetic"}, "notes_on_the_results": {"notes": ["They are fitted to E = −Σ J e·e over pairs of unit vectors, so a positive J favours parallel spins. There are 7 couplings, out to 7.7 Å, which take in those of longer bonds. The fit misses the energies by 0.00 meV per spin, where those energies span 2.1 meV per spin.", "All of one atom's couplings add up to: Gd +1.53 meV. In such a sum each counts as positive where it favours this order. In the model, parallel spins lie 0.89 meV per spin above this order, with the structure held.", "Cooled in UppASD, the model ends in a spiral or canted state, 0.06 meV per spin below this order. That gain is 7.7% of the cooled state's energy. In that state the Gd–Gd pairs at 4.60 Å that are opposed in this order have a mean cosine of +0.20, and the Gd–Gd pairs at 4.60 Å that are parallel in this order have a mean cosine of +0.20.", "In a classical Monte Carlo (UppASD) the cooled state orders at 2.9 K, against 6.4 K in mean field. Since that state isn't the collinear order that was calculated, neither of its temperatures is given as a value. In one direction its order has next to no stiffness, since its layers or chains are hardly coupled or since couplings cancel, and a lone layer or chain of such spins never quite orders. So the Monte Carlo's figure is only an estimate: the temperature at which the order spreads across the finite sample that was simulated, or across one of its layers. Whether and where the real crystal orders would depend on its anisotropy and on quantum fluctuations, which are left out."]}, "run_times": {"this_property": ["r²SCAN single point, 18 runs (spin-polarised): from 10 s (9 atoms, 243 k-points) to 2.5 min (27 atoms, 81 k-points) on 4 vCPUs (Intel Xeon), summing to 17 min.", "UppASD, classical Heisenberg Monte Carlo temperature scan with the model's ground state (4 spins and 58 couplings per cell, supercells of some thousands of spins): 1.8 min on 16 vCPUs (AMD EPYC).", "Together these used 98 vCPU-minutes."]}}